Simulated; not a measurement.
{"formula": "MoMnFe", "space_group": "Imma", "property": "plasma frequency and Fermi velocity", "method": {"name": "r²SCAN", "program": "The DFT code and BoltzTraP2 26.3.1", "known_error": "In our tests on 28 metals, its plasma frequencies missed the measured ones by 13% in the median and were mostly too high, most of all in the magnets Fe and FeSn, at 1.7 and 2.6 times the measured."}, "notes": ["BoltzTraP2 interpolated the bands from 5110 irreducible k-points. The sums over the Fermi surface are at 300 K, without spin–orbit coupling, averaged over magnetic domains. The plasma frequency is Drude's, unscreened. All electrons are taken to have one mean free path λ, which isn't calculated. Correlations that make electrons heavier are left out.", "These are the figures of the magnetic order that is given, and can change much with that order.", "The remaining notes are on the crystal's structure and ground state.", "r²SCAN puts the magnetic metals Cr, Fe and Co too low in energy beside many of their compounds, so one that has been made can seem unstable, most of all where that element is among its competing phases.", "r²SCAN can give a metal moments that are too large, or that the real one lacks, and can choose the wrong order."], "caution": "The crystal's structure or ground state is in some doubt; see the notes after the results.", "structure": {"cell": {"a": 4.741, "b": 4.729, "c": 6.834}, "sites": [["Mo", "4e", 0, 0.25, 0.6241], ["Mn", "4c", 0.25, 0.25, 0.25], ["Fe", "4a", 0, 0, 0]], "relaxed_in": "r²SCAN", "starting_structure": "a calculated one from the Alexandria database"}, "values": {"plasma_frequency_eV": 3.42, "rms_fermi_velocity_1e5_m_per_s": 2.54, "resistivity_times_mean_free_path_1e-16_ohm_m2": 11.8, "lowest_plasma_frequency_eV": 3.07, "highest_plasma_frequency_eV": 3.82, "resistivity_times_mean_free_path_along_best_axis_1e-16_ohm_m2": 9.76, "resistivity_times_mean_free_path_along_worst_axis_1e-16_ohm_m2": 14.2, "spin_polarisation_of_current_percent": 26}, "ground_state": {"method": "r²SCAN", "program": "dft", "energy_above_hull_meV_per_atom": 172, "magnetic_order": "ferrimagnetic"}, "notes_on_the_results": {"notes": ["The plasma frequency is 3.82 eV along b, 3.34 along c and 3.07 along a, with a root mean square of 3.42.", "The resistivity times λ is 9.76 × 10⁻¹⁶ Ω m² along b, 12.4 along c and 14.2 along a, with a harmonic mean of 11.8.", "The mean plasma frequency is 2.71 eV for the majority spin and 2.09 eV for the minority spin, which add in squares. In these sums the two spins have 0.37 and 0.52 states per eV and atom, with root-mean-square velocities of 3.13 and 2.03 × 10⁵ m/s. With one relaxation time, the current's spin polarisation is 26%, in favour of the majority spin.", "The remaining notes are on the crystal's structure and ground state.", "In its magnetic order, a distortion strains the crystal by up to 1.1% and shifts atoms by up to 0.01 Å, which is averaged out in the structure that is given."]}, "run_times": {"this_property": ["r²SCAN single point with band energies, 15 runs (6 atoms, 1,152 k-points, spin-polarised): from 57 s to 1.9 min (both of those: bands at 730 k-points) on 16 vCPUs (Intel Xeon), summing to 22 min.", "BoltzTraP2, band interpolation and Boltzmann transport, 3 runs (6 atoms): from 8 s (12 bands, 282 irreducible k-points) to 23 s (13 bands, 2,001 irreducible k-points) on 4 vCPUs (Intel Xeon), summing to 39 s.", "BoltzTraP2, band interpolation and Boltzmann transport (6 atoms, 13 bands, 5,110 irreducible k-points): 68 s on 32 vCPUs (Intel Xeon).", "Together these used 6.5 vCPU-hours."]}}